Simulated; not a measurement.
{"property": "capture of carriers at a defect's level", "host": "α-Al₂O₃", "formula": "Al2O3", "space_group": "R-3c", "defect": "C on a site of Al next to F on a site of O", "symbol": "C_Al–F_O", "level": "(+3/+2)", "series": ["Capture at the levels of C_Al–F_O in α-Al₂O₃", "Capture at the (+3/+2) level of C_Al in α-Al₂O₃, alone and with a neighbouring defect", "Capture at the (+3/+2) level of F_O in α-Al₂O₃, alone and with a neighbouring defect"], "method": "Every value is calculated by DFT, and not measured, in our plane-wave PAW DFT code. Each is under its method's name: the screened hybrid HSE06; DD-r²SCAN, which is r²SCAN with a share of 1/ε∞ = 0.322 of unscreened exact exchange; the middle-range hybrid HISS; or plain r²SCAN, whose gap is too narrow. The cell has 190 sites, on r²SCAN's lattice, with one mean-value k-point and smooth cutoffs centred on 510 eV (HSE06 and HISS) and 570 eV (DD-r²SCAN and r²SCAN). Each charge's start came from a search of many sites, shapes and spins in r²SCAN and HSE06, on an earlier build. HSE06 relaxed those starts. To find two states that a downhill path joins, one charge's structure is then given the other charge and relaxed. Each method relaxed both states at those spins, and followed each along the line through the minima, with closed shells kept unpolarised. Lower electronic states were searched for at both minima's structures, and not at the other points. The points take a looser SCF tolerance than the default, which moved a test's energy by under 0.2 meV. Where the carrier leaves its orbital on the defect, the difference of the two curves is extended as a straight line. Levels have Kumagai and Oba's correction (Phys. Rev. B 89, 195205), and count from that method's own band edges. The ions beyond the cell are added, as a second vibration that a point charge displaces, to the relaxation energies, Huang–Rhys factors, light, barriers and cross-sections. Cross-sections follow Alkauskas, Yan and Van de Walle (Phys. Rev. B 90, 075202), on each method's anharmonic curves. All take HSE06's electron–phonon coupling with the bands within 26 meV of the edge, uncorrected for the cell's charge, and a point charge's Sommerfeld factor at HSE06's harmonic mean mass. That analysis is by our own code. There is no spin–orbit coupling, dispersion term, vibrational entropy or narrowing of the gap by vibrations.", "lab_check": {"result": "This kind missed most of the marks that were set before it was compared with measurements. Only its levels passed. The figures are HSE06's, mostly for Si, Ge and GaN, and no gate oxide or silicon nitride was checked.", "levels": "Passed in HSE06 and DD-r²SCAN, and missed in the other two. 55 of 57 were found, and missed by 0.13 eV on average (10% of the gap), and by up to 0.67. DD-r²SCAN's missed by 0.13, HISS's by 0.18 and r²SCAN's by 0.28. Differences within a host missed by 0.14 eV, which is 90% of their mean size, though those over 0.2 eV had the right sign in 93% of pairs. The only three in oxides (Ga₂O₃ and ZnO) were all about 0.4 eV too shallow (34 to 71% of their depth). HSE06's gaps of GaN and AlN are 8% too narrow, and the other hybrids' 5 to 16% too wide. Oxides' gaps may be further off.", "relaxation_energies": "Missed. 20 were too large by 0.17 eV on average (53% of the measured mean), as an offset and not a factor, and the other hybrids' were larger still. In GaN about 0.07 eV of that comes from how the measured ones are defined. Changes within a host were good to 28%, and those over 0.1 eV had the right sign in 96% of pairs. Ten phonon energies were 37% too low, largely as they leave out the ions beyond the cell.", "light": "Missed. All 16 energies were too low, by 0.45 eV on average (17%; DD-r²SCAN's missed by 12% and HISS's by 11%) and by up to 1.3 in ZnO, though changes over 0.2 eV within a host all had the right sign. Ten widths in GaN were within 11% on average, but their order was unreliable.", "cross_sections": "Missed badly. 30 of 44 got a value. The 16 that release under three times their relaxation energy were off by a median factor of 10, and by up to 10⁵. The other 14 were off by a median factor of about 6,000, and by up to 10¹⁰ or more, nearly all too low, as were all 7 at attractive centres.", "barriers": "Missed. The cross-sections' own had a value for only 11, which missed by 0.02 eV on average, or as much as their size. Of the 16 classical barriers on the curves, 8 were under 0.1 eV, and the rest were 0.12 to 2.3 eV. So a high barrier or a small cross-section here doesn't show that the real capture is slow."}, "known_error": "A random sample, of 69 levels of 25 defects, was repeated in HSE06 in a cell about twice as large, at one k-point. In gaps over 2 eV the levels moved by 0.3% of the gap on average, the relaxation energies by 1.5% of their mean and the barriers by 5% of theirs. In narrower gaps those were 1.3%, 7% and 27%, the last mostly in a few cases. Cross-sections typically moved under twofold, but at worst by over 10⁵ (in Ge). By the later, fuller set of those repeats, about one in nine distances between the minima, and one in seven Huang–Rhys factors, moved by 10% or more. Searching 26 crossings in all coordinates changed their barriers by about 20% of their mean, and lowered 5 by over 0.1 eV. In a small cell, VASP's HSE06 repeated 172 sums of the two relaxation energies to 0.3% of their mean in the wider gaps, and to 0.5% in the narrower. In one more it ended in another electronic state, and was 55% higher. A barrier that rests on an extended curve is rough. Searching 61 defects again, with three times the random moves, found a lower state at 7 of their 183 stable charges (4%).", "definitions": "Q is the mass-weighted distance along the straight line from the higher charge's minimum (x = 0) to the lower's (x = 1). A charge's relaxation energy is its energy at the other's structure above its own minimum. Its phonon energy is from the cell's curvature along Q about that minimum, and its Huang–Rhys factor counts the phonons in its relaxation. A barrier on the curves is the least classical energy at which the two states meet, with the carrier at its band's edge. Tunnelling or a crossing off the line can make a real activation energy far lower, and a repulsive centre's field adds to it. Marcus's is (released − λ)²/4λ, for the mean relaxation energy λ, where the two are within twofold. A capture is inverted if it releases more than the final charge's relaxation energy. Light's energies are vertical ones, between the level and that band's edge. They're given where they lie in the gap and both charges keep the carrier on the defect, and don't show that it glows. A width is at half height, for a Gaussian. It takes one vibration along the line for all those in the cell, and so is narrower than they would give wherever soft and stiff ones both take part. A cross-section is for direct capture by many phonons alone, into one final structure, and is the coefficient over √(3kT/m), with the density-of-states mass. It leaves out capture through excited or hydrogen-like states, other vibrations, Auger capture and light, so a real one can be far larger. The carrier is taken to be in its band, though many oxides trap holes by themselves. A host's atom between the sites, with an empty site beside it, has sometimes just swung aside by about 1 Å, with its bonds whole. A small v is a vacancy.", "notes_with_values_in_HSE06_unless_they_name_another_method": ["Some of these results are doubtful; see the notes after them."], "band_gap_eV": {"HSE06": 8.11, "DD-r²SCAN": 10.15, "HISS": 9.45, "r²SCAN": 7.15}, "level_above_valence_band_eV": {"HSE06": 0.26, "DD-r²SCAN": 1.33, "HISS": 0.77, "r²SCAN": -0.35}, "distance_between_the_minima_u½Å": {"HSE06": 1.57, "DD-r²SCAN": 1.68, "HISS": 1.68, "r²SCAN": 1.29}, "longest_move_of_an_atom_Å": {"HSE06": 0.15, "DD-r²SCAN": 0.18, "HISS": 0.18, "r²SCAN": 0.11}, "part_of_each_relaxation_energy_from_ions_beyond_the_cell_eV": 0.39, "states": [{"charge": 3, "net_spin_μB": 1, "structure_in_HSE06": "One C lies 0.82 Å from a 6-fold site of Al, with 3 O at 1.29 Å. One F lies on a 4-fold site of O, with 3 Al at 1.86 to 2.17 Å. Those two atoms are 2.74 Å apart.", "relaxation_is_a_rough_one_from_an_extended_curve_in": "HSE06 and r²SCAN", "relaxation_energy_eV": {"HSE06": 1.23, "DD-r²SCAN": 1.56, "HISS": 1.54, "r²SCAN": 0.84}, "phonon_energy_meV": {"HSE06": 56, "DD-r²SCAN": 59, "HISS": 59, "r²SCAN": 48}, "Huang_Rhys_factor": {"HSE06": 18.0, "DD-r²SCAN": 23.0, "HISS": 23.0, "r²SCAN": 13.0}}, {"charge": 2, "net_spin_μB": 0, "structure_in_HSE06": "One C lies 0.85 Å from a 6-fold site of Al, with 3 O at 1.29 Å. One F lies on a 4-fold site of O, with 3 Al at 1.85 to 2.14 Å. Those two atoms are 2.76 Å apart.", "relaxation_energy_eV": {"HSE06": 1.51, "DD-r²SCAN": 1.7, "HISS": 1.7, "r²SCAN": 1.17}, "phonon_energy_meV": {"HSE06": 63, "DD-r²SCAN": 65, "HISS": 65, "r²SCAN": 63}, "Huang_Rhys_factor": {"HSE06": 21.0, "DD-r²SCAN": 24.0, "HISS": 24.0, "r²SCAN": 16.0}}], "electron_capture": {"reaction": "C_Al–F_O(+3) + e⁻ → C_Al–F_O(+2)", "centre": "attractive", "energy_released_eV": {"HSE06": 7.86, "DD-r²SCAN": 8.82, "HISS": 8.67, "r²SCAN": 7.5}, "barrier_on_the_curves_eV": {"HSE06": "over 2.5", "DD-r²SCAN": "over 2.5", "HISS": "over 2.5", "r²SCAN": "over 2.5"}, "Marcus's_barrier_eV": {"HSE06": "over 2.5", "DD-r²SCAN": "over 2.5", "HISS": "over 2.5", "r²SCAN": "over 2.5"}, "emitted_light_eV": {"HSE06": 6.34, "DD-r²SCAN": 7.12, "HISS": 6.97, "r²SCAN": 6.34}, "its_width_at_0_K_eV": {"HSE06": 0.8, "DD-r²SCAN": 0.82, "HISS": 0.83, "r²SCAN": 0.76}, "doubts_on_the_cross_section": "In HSE06 the capture releases over three times its relaxation energy, where one vibration gives far too little, and other routes usually take over. An attractive centre often captures much faster through its hydrogen-like states.", "direct_multiphonon_cross_section_at_300_K_cm²": {"HSE06": "under 1e-24", "DD-r²SCAN": "under 1e-24", "HISS": "under 1e-24", "r²SCAN": "under 1e-24"}, "in_HSE06": {"coupling_eV_per_u½Å": 0.006, "coupling_taken_at": "C_Al–F_O(+3)", "Sommerfeld_factor_at_300_K": 30.0}}, "hole_capture": {"reaction": "C_Al–F_O(+2) + h⁺ → C_Al–F_O(+3)", "centre": "repulsive", "energy_released_eV": {"HSE06": 0.26, "DD-r²SCAN": 1.33, "HISS": 0.77, "r²SCAN": -0.35}, "barrier_on_the_curves_eV": {"DD-r²SCAN": 0.01}, "Marcus's_barrier_eV": {"HSE06": 0.23, "DD-r²SCAN": 0.01, "HISS": 0.11, "r²SCAN": 0.46}, "absorbed_light_that_frees_the_carrier_eV": {"HSE06": 1.77, "DD-r²SCAN": 3.03, "HISS": 2.48, "r²SCAN": 0.81}, "doubts_on_the_cross_section": "A point charge overstates the repulsion of so heavy or weakly screened a carrier.", "direct_multiphonon_cross_section_at_300_K_cm²": {"HSE06": 1.8e-23, "DD-r²SCAN": 2.2e-20, "HISS": 1e-21, "r²SCAN": "under 1e-24"}, "its_range_among_the_hybrids_in_decades": 3.1, "in_HSE06": {"coupling_eV_per_u½Å": 0.028, "coupling_taken_at": "C_Al–F_O(+3)", "Sommerfeld_factor_at_300_K": 5.9e-06, "coefficient_at_300_K_cm³_per_s": 1.5e-16, "cross_section_cm²": {"150 K": "under 1e-24", "450 K": 4.3e-22}, "its_activation_energy_near_300_K_eV": 0.21}}, "agreement_between_methods": {"the_level_lies": {"in the gap's lower half": "HSE06, DD-r²SCAN and HISS", "outside the gap": "r²SCAN"}, "the_lower_barrier_on_the_curves_is": {"the hole's": "HSE06, DD-r²SCAN, HISS and r²SCAN"}, "the_electron's_capture_is": {"inverted": "HSE06, DD-r²SCAN, HISS and r²SCAN"}, "the_hole's_capture_is": {"not inverted": "HSE06, DD-r²SCAN, HISS and r²SCAN"}, "range_of_λ_among_the_hybrids_as_percent_of_its_mean": 17}, "atoms_in_HSE06": {"orbital_that_takes_the_carrier": "By Löwdin's projections at x = 0.5 and one k-point, which can make like atoms differ, it has 64% on O5 (mostly p) and 15% on O8 (mostly p), and 4% on the half of the atoms that is furthest from the defect.", "bonds_and_near_distances_that_change_most_Å_from_+3_to_+2": ["Al3–O5 2.001 → 1.860", "Al4–O5 1.903 → 1.772", "O6–Al4 1.903 → 2.026", "Al6–O8 2.057 → 1.962", "Al5–O9 1.860 → 1.950", "Al5–O5 1.881 → 1.802"], "columns": "atom | place at x = 0, in Å from the defect's middle | move to x = 1, in Å | moments at x = 0 and 1, in μB | Bader charges likewise", "nearest_atoms": ["C1 | -0.41 0.69 1.11 | 0.00 0.01 0.03 | 0.00 0.00 | 2.39 2.39", "F1 | 0.41 -0.69 -1.11 | 0.01 -0.01 0.01 | 0.00 0.00 | -0.93 -0.93", "O1 | 0.88 0.68 1.14 | 0.01 0.00 0.01 | 0.00 0.00 | -1.40 -1.41", "O2 | -1.06 1.80 1.12 | 0.02 0.01 0.06 | 0.01 0.00 | -1.41 -1.41", "O3 | -1.06 -0.43 1.09 | 0.01 0.01 0.05 | 0.01 0.00 | -1.40 -1.41", "Al1 | 2.03 -0.76 -0.20 | 0.00 0.00 0.00 | 0.00 0.00 | 2.60 2.60", "Al2 | -0.44 -2.13 -1.95 | 0.00 0.00 -0.01 | 0.00 0.00 | 2.60 2.60", "Al3 | -0.41 0.82 -2.44 | -0.06 -0.01 0.11 | 0.01 0.00 | 2.59 2.59", "O4 | 0.29 1.98 -1.18 | 0.04 0.03 0.02 | 0.03 0.00 | -1.68 -1.70", "O5 | -2.01 0.66 -1.24 | 0.07 0.02 0.06 | 0.71 0.00 | -1.07 -1.70", "Al4 | -2.88 -0.69 -0.21 | 0.07 0.10 -0.09 | 0.01 0.00 | 2.59 2.59", "O6 | -3.44 -1.89 1.15 | 0.00 0.02 -0.02 | 0.00 0.00 | -1.72 -1.72", "Al5 | -2.88 2.17 -1.94 | 0.05 -0.10 0.04 | 0.01 0.00 | 2.59 2.59", "O7 | 1.25 3.35 -3.24 | 0.00 0.01 -0.01 | 0.00 0.00 | -1.72 -1.72", "O8 | -3.52 0.80 -3.16 | -0.05 0.02 -0.08 | 0.14 0.00 | -1.61 -1.72", "Al6 | -2.78 2.10 -4.57 | -0.03 -0.02 0.03 | 0.00 0.00 | 2.59 2.59", "O9 | -3.54 3.36 -3.21 | 0.00 -0.02 0.01 | 0.00 0.00 | -1.73 -1.72"]}, "curves_in_HSE06": {"columns": "x | Q in u½Å | the cell's energy in eV above its own minimum, of C_Al–F_O(+3) | of C_Al–F_O(+2). Brackets mark a point that the curve leaves out, as one charge's electrons are changing their state there or before it, and a dash one that wasn't obtained.", "points": ["-1.63 | -2.57 | 2.604 | 7.365", "-1.20 | -1.90 | 1.403 | 5.212", "-0.79 | -1.25 | 0.603 | 3.493", "-0.39 | -0.62 | 0.146 | 2.137", "0.00 | 0.00 | 0.000 | 1.120", "0.25 | 0.39 | 0.058 | 0.637", "0.50 | 0.79 | 0.225 | 0.287", "0.75 | 1.18 | 0.479 | 0.073", "1.00 | 1.57 | (0.757) | 0.000", "1.35 | 2.12 | (1.071) | 0.146", "1.70 | 2.68 | – | 0.608", "2.06 | 3.24 | – | 1.410", "2.42 | 3.81 | – | 2.612"]}, "host_crystal": {"primitive_cell_Å": ["-4.7596 0.0000 0.0000", "2.3798 -4.1219 0.0000", "-2.3798 1.3740 4.3321"], "supercell_matrix": [[-2, -3, -1], [0, 2, -1], [3, 0, -1]], "nearest_image_Å": 12.7, "means_over_directions_in_r²SCAN": {"optical_permittivity": 3.1, "static_permittivity": 10.1, "mean_longitudinal_optical_phonon_meV": 108}, "masses_of_one_band_and_valley_in_HSE06": {"electron": {"density_of_states": 0.38, "harmonic_mean": 0.38}, "hole": {"density_of_states": 2.1, "harmonic_mean": 0.9}}}, "notes_on_the_results": {"notes_with_values_in_HSE06_unless_they_name_another_method": ["In r²SCAN the level lies outside the gap, so one of the two charges would give up its carrier to a band."]}, "run_times": ["HSE06 relaxation and search for lower electronic states in our DFT code, 3 runs (190 atoms): 19 to 34 s each on one H100.", "HSE06 in our DFT code: both charges' relaxations, the points of both curves, and the searches for lower electronic states (190 atoms): 173 s on one H100.", "HSE06 relaxation of the perfect supercell, and band edges in the primitive cell, in our DFT code (190 atoms): 22 s on one H200.", "HSE06 electron–phonon couplings with the band edges in our DFT code (190 atoms): 109 s on one H100.", "DD-r²SCAN in our DFT code: both charges' relaxations, the points of both curves, and the searches for lower electronic states (190 atoms): 203 s on one H100.", "DD-r²SCAN relaxation of the perfect supercell, and band edges in the primitive cell, in our DFT code (190 atoms): 15 s on one H100.", "HISS in our DFT code: both charges' relaxations, the points of both curves, and the searches for lower electronic states (190 atoms): 200 s on one H100.", "HISS relaxation of the perfect supercell, and band edges in the primitive cell, in our DFT code (190 atoms): 28 s on one H200.", "r²SCAN in our DFT code: both charges' relaxations, the points of both curves, and the searches for lower electronic states (190 atoms): 738 s on 32 vCPUs (AMD EPYC 9755).", "r²SCAN relaxation of the perfect supercell, and band edges in the primitive cell, in our DFT code (190 atoms): 20 s on 32 vCPUs (Intel Xeon)."]}